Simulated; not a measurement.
{"formula": "LaRh5Si2", "space_group": "Immm", "property": "surface energy and work function", "of": {"face": "(0 1 1)", "termination": "half a plane of La, with Rh at 0.84 Å beneath it as cut"}, "method": {"name": "r²SCAN on a slab", "program": "dft", "known_error": "In our r²SCAN tests, work functions were 0.2 eV too low on average and up to 0.7 (37 faces of 16 crystals), and five elements' mean surface energies within 21% of measurement; compounds' are untested."}, "notes": ["The surface stress is rough: in our test on one face of a metal, it went from 0.8 to 1.9 N/m with the mesh and the thickness.", "The cut leaves half of one plane on each side, and a face that ends in a whole plane can have very different values.", "The slab is bare and stoichiometric. A learned potential (PET-OMat) chose its cut and starting positions, from which r²SCAN relaxed it. A reconstruction may have been missed, and no other thickness was tried."], "structure": {"cell": {"a": 3.885, "b": 6.691, "c": 9.887}, "sites": [["La", "2a", 0, 0, 0], ["Rh", "2d", 0.5, 0, 0.5], ["Rh", "8l", 0, 0.1997, 0.3509], ["Si", "4j", 0.5, 0, 0.268]], "relaxed_in": "r²SCAN", "starting_structure": "a calculated one from the Alexandria database", "slab": {"atoms": 48, "thickness_A": 16.6, "surface_cell": {"a": 6.28, "b": 7.77, "gamma": 108.0}}}, "values": {"surface_energy_J_per_m2": 1.95, "work_function_eV": 3.27, "tensile_surface_stress_averaged_over_directions_N_per_m": 2.1, "outer_atoms_move_out_from_slab_middle_A": {"La": -0.48}}, "ground_state": {"method": "r²SCAN", "program": "dft", "energy_above_hull_meV_per_atom": 17, "magnetic_order": "none"}, "notes_on_the_results": {"notes": ["The cut breaks 21.6 La–Rh (3.16 to 3.35 Å), 8.6 La–Si (3.29 Å), 8.6 Rh–Rh (2.86 Å), 8.6 Rh–Si (2.33 Å) and 4.3 La–La (3.89 Å) bonds per nm², for the two new faces together.", "Another cut of this face gives 2.06 J/m², as the mean of its two sides."]}, "run_times": {"this_property": ["The learned potential PET-OMat, first guess at the structure, which DFT may not use (8 atoms): 9 s on 4 vCPUs (Intel Xeon).", "The learned potential PET-OMat, screening and relaxations of candidate slabs, 3 runs (at most 112 atoms): from 31 s (1 face) to 3.5 min (14 faces) on 16 vCPUs, summing to 4.7 min.", "r²SCAN relaxation in a fixed cell, 4 runs (cell with vacuum): from 53 s (40 atoms, 36 k-points, 6 steps) to 2.1 min (48 atoms, 30 k-points, 6 steps) on 16 vCPUs, summing to 6.5 min.", "r²SCAN single point, 8 runs: from 26 s (8 atoms, 2,106 k-points) to 3.0 min (48 atoms, 63 k-points, cell with vacuum) on 16 vCPUs, summing to 13 min.", "Together these used 6.4 vCPU-hours.", "These runs were for 4 cuts of its faces together."]}}